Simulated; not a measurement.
{"formula": "AgV2(P2O7)2", "space_group": "P-1", "property": "orbital make-up of the electronic states", "method": {"name": "r²SCAN+U (U = 1 eV on V), with Löwdin's projections of the states", "program": "our DFT code", "known_error": "In our tests on eleven compounds of Cr to Ni, VASP's U, which acts on other orbitals than our DFT code's, gave the d states 1 to 9 points more of the valence edge, in one made the lowest empty state another band's, and moved the d states' centre up by up to 0.4 eV and the anion's p down by up to 0.6 in the five where those were compared, while another choice of orbitals often changes a share by 10 to 60% of itself."}, "notes": ["Our DFT code projects the states on free atoms' orbitals, made orthogonal by Löwdin's method, and our own script averages over energy, so counts and shares are approximate.", "A shell's centre is the mean energy of the middle 80% of its filled states, over all its element's atoms, and its marks are the means around their 10% and 90% points. Its count includes its share of the bonds, so a formally empty shell has one too.", "Energies are from the valence-band top, and states are counted down to −12 eV. A shell may have gaps between its marks, so its centre is a mean and needn't be a level. Weight in a distant band can pull a mark far out, and the centre too.", "The U lowers the filled states of the shell that it acts on and raises the empty ones, so these figures depend on its size.", "The shares of the highest filled and the lowest empty state are means over any states that are degenerate with them. Those within 0.3 eV can differ, since a flatter band nearby can outweigh that state.", "The rest of the states lies in shells that aren't named, such as most elements' outer s, or in no orbital, as between the atoms. Most metals' empty p shells aren't projected on, so their neighbours' counts and shares take in part of that weight.", "The remaining notes are on the crystal's structure and ground state.", "In our tests on oxides, the gap in r²SCAN with a U missed measured ones by 0.5 eV on average, and was about as often too wide as too narrow.", "r²SCAN+U can choose the wrong magnetic order, or give one to a crystal that really has none."], "caution": "Some of these results are doubtful; see the notes after them.", "values": {"filled_shells": {"Ag 4d": {"electrons_per_atom": 9.9, "centre_eV": -1.8, "lower_mark_eV": -3.2, "upper_mark_eV": -1.0}, "V 3d": {"electrons_per_atom": 3.0, "centre_eV": -3.44, "lower_mark_eV": -8.0, "upper_mark_eV": -0.2}, "P 3p": {"electrons_per_atom": 1.1, "centre_eV": -7.14, "lower_mark_eV": -10.2, "upper_mark_eV": -4.0}, "O 2p": {"electrons_per_atom": 5.0, "centre_eV": -4.81, "lower_mark_eV": -8.5, "upper_mark_eV": -2.4}}, "shares_within_0.3_eV_of_the_valence_band_top_percent": {"V 3d": 77, "O 2p": 19, "P 3p": 1, "the rest": 2}, "shares_within_0.3_eV_of_the_conduction_band_bottom_percent": {"V 3d": 76, "O 2p": 20, "P 3p": 2, "the rest": 3}, "shares_of_the_highest_filled_state_percent": {"V 3d": 72, "O 2p": 24, "P 3p": 1, "the rest": 2}, "shares_of_the_lowest_empty_state_percent": {"V 3d": 77, "O 2p": 17, "P 3p": 3, "the rest": 3}, "other_spins_edge_below_the_valence_band_top_eV": 0.8, "other_spins_edge_above_the_conduction_band_bottom_eV": 0.92, "top_and_bottom_have_opposite_spins": false}, "structure": {"cell": {"a": 4.79, "b": 6.894, "c": 8.062, "alpha": 90.46, "beta": 93.91, "gamma": 105.08}, "sites": [["Ag", "1a", 0, 0, 0], ["V", "1b", 0, 0, 0.5], ["V", "1e", 0.5, 0.5, 0], ["P", "2i", 0.0044, 0.6227, 0.7518], ["P", "2i", 0.3845, 0.7687, 0.2999], ["O", "2i", 0.0973, 0.7969, 0.6385], ["O", "2i", 0.1577, 0.3248, 0.1034], ["O", "2i", 0.1882, 0.9091, 0.3144], ["O", "2i", 0.2216, 0.5496, 0.3588], ["O", "2i", 0.2543, 0.5387, 0.8077], ["O", "2i", 0.3505, 0.1746, 0.5747], ["O", "2i", 0.4568, 0.7528, 0.1218]], "relaxed_in": "r²SCAN+U (U = 1 eV on V)", "starting_structure": "a guess, made by putting other elements into another crystal's structure, and relaxing or resizing it with learned potentials"}, "ground_state": {"method": "r²SCAN+U", "program": "our DFT code", "energy_above_hull_meV_per_atom": 0, "magnetic_order": "ferromagnetic", "kind_of_order_is_decided_in_this_method": false}, "notes_on_the_results": {"notes": ["What a shell has below the lowest energy that is counted, as in the 2s bands of N, O and F, is left out, so its count can be short. That limit may run through a band here, so the marks and centres of P 3p may depend on it.", "The remaining notes are on the crystal's structure and ground state.", "The magnetic order is undecided, since the lowest states are too close to rank with confidence.", "The electrons with a U may settle in several states, and this is the lowest that a search found in this cell."]}, "run_times": {"this_property": ["Our DFT code, r²SCAN+U single point with density of states (21 atoms, 140 k-points, 756-point k-mesh for the density of states, spin-polarised): 2.5 min on 16 vCPUs (AMD EPYC)."]}}